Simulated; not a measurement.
{"formula": "Ca2PN3", "space_group": "Cmce", "property": "shifts of the vibrations at Γ with pressure", "method": {"name": "harmonic modes at Γ, from force constants by perturbation theory in r²SCAN, in cells with 2% less and more volume, with the shape and atoms relaxed", "program": "The DFT code, with our own scripts for the modes and their slopes", "known_error": "In our tests on 14 insulators without moments, half of 62 measured slopes, all under 10 cm⁻¹ per GPa, were met within 0.4, and nine in ten within 1.1."}, "notes": ["A Grüneisen parameter is −d ln ν/d ln V, and a slope is that times the frequency over the bulk modulus, both at zero pressure and 0 K.", "In our tests, two codes' Grüneisen parameters differed by up to 0.15 for lines above 170 cm⁻¹, and mostly by up to 0.4 for those from 90 to 150, and none under 90 was compared. For a line near 90 cm⁻¹ that pressure softens fast, they were −5.9 and −4.4.", "Polar modes are taken at their transverse frequencies.", "The remaining notes are on the crystal's structure and ground state.", "The gap in r²SCAN is typically 20 to 30% too narrow, by our tests."], "values": {"highest_mode_slope_cm-1_per_GPa": 7.3, "highest_mode_gruneisen_parameter": 0.86, "least_gruneisen_parameter_of_modes_from_50_cm-1": -0.5, "modes": [{"frequency_cm-1": 111, "symmetry": "Au", "allowed_in": "neither Raman nor infrared", "gruneisen_parameter": -0.4, "slope_cm-1_per_GPa": -0.3, "kinetic_energy_and_motion": "Ca 68%, N 27%"}, {"frequency_cm-1": 111, "symmetry": "B1u", "allowed_in": "infrared", "gruneisen_parameter": 1.3, "slope_cm-1_per_GPa": 1.1, "kinetic_energy_and_motion": "Ca 80%"}, {"frequency_cm-1": 116, "symmetry": "B1g", "allowed_in": "Raman", "gruneisen_parameter": 1.2, "slope_cm-1_per_GPa": 1.1, "kinetic_energy_and_motion": "Ca 52%, N 29%, P 18%"}, {"frequency_cm-1": 144, "symmetry": "B2g", "allowed_in": "Raman", "gruneisen_parameter": -0.5, "slope_cm-1_per_GPa": -0.6, "kinetic_energy_and_motion": "Ca 55%, N 41%"}, {"frequency_cm-1": 145, "symmetry": "Ag", "allowed_in": "Raman", "gruneisen_parameter": 1.5, "slope_cm-1_per_GPa": 1.6, "kinetic_energy_and_motion": "N 49%, P 32%, Ca 19%"}, {"frequency_cm-1": 154, "symmetry": "Ag", "allowed_in": "Raman", "gruneisen_parameter": 3.2, "slope_cm-1_per_GPa": 3.8, "kinetic_energy_and_motion": "Ca 93%"}, {"frequency_cm-1": 156, "symmetry": "B1g", "allowed_in": "Raman", "gruneisen_parameter": 2.4, "slope_cm-1_per_GPa": 2.9, "kinetic_energy_and_motion": "Ca 86%"}, {"frequency_cm-1": 157, "symmetry": "B3g", "allowed_in": "Raman", "gruneisen_parameter": 2.0, "slope_cm-1_per_GPa": 2.4, "kinetic_energy_and_motion": "Ca 92%"}, {"frequency_cm-1": 173, "symmetry": "B3u", "allowed_in": "infrared", "gruneisen_parameter": 2.85, "slope_cm-1_per_GPa": 3.8, "kinetic_energy_and_motion": "Ca 61%, N 32%"}, {"frequency_cm-1": 189, "symmetry": "B2u", "allowed_in": "infrared", "gruneisen_parameter": 2.42, "slope_cm-1_per_GPa": 3.5, "kinetic_energy_and_motion": "Ca 50%, N 39%"}, {"frequency_cm-1": 195, "symmetry": "B3u", "allowed_in": "infrared", "gruneisen_parameter": 2.21, "slope_cm-1_per_GPa": 3.3, "kinetic_energy_and_motion": "N 64%, Ca 27%"}, {"frequency_cm-1": 211, "symmetry": "B2g", "allowed_in": "Raman", "gruneisen_parameter": 2.27, "slope_cm-1_per_GPa": 3.7, "kinetic_energy_and_motion": "Ca 57%, N 41%"}, {"frequency_cm-1": 213, "symmetry": "B1u", "allowed_in": "infrared", "gruneisen_parameter": 2.16, "slope_cm-1_per_GPa": 3.6, "kinetic_energy_and_motion": "Ca 92%"}, {"frequency_cm-1": 215, "symmetry": "B2u", "allowed_in": "infrared", "gruneisen_parameter": 1.89, "slope_cm-1_per_GPa": 3.1, "kinetic_energy_and_motion": "Ca 91%"}, {"frequency_cm-1": 215, "symmetry": "Au", "allowed_in": "neither Raman nor infrared", "gruneisen_parameter": 2.27, "slope_cm-1_per_GPa": 3.8, "kinetic_energy_and_motion": "Ca 54%, N 43%"}, {"frequency_cm-1": 218, "symmetry": "B3g", "allowed_in": "Raman", "gruneisen_parameter": 1.61, "slope_cm-1_per_GPa": 2.7, "kinetic_energy_and_motion": "Ca 51%, P 25%, N 24%"}, {"frequency_cm-1": 224, "symmetry": "B2g", "allowed_in": "Raman", "gruneisen_parameter": 1.37, "slope_cm-1_per_GPa": 2.4, "kinetic_energy_and_motion": "Ca 86%"}, {"frequency_cm-1": 233, "symmetry": "B1g", "allowed_in": "Raman", "gruneisen_parameter": 1.87, "slope_cm-1_per_GPa": 3.4, "kinetic_energy_and_motion": "N 54%, P 27%, Ca 20%"}, {"frequency_cm-1": 235, "symmetry": "B3g", "allowed_in": "Raman", "gruneisen_parameter": 1.9, "slope_cm-1_per_GPa": 3.5, "kinetic_energy_and_motion": "Ca 97%"}, {"frequency_cm-1": 249, "symmetry": "B3g", "allowed_in": "Raman", "gruneisen_parameter": 1.35, "slope_cm-1_per_GPa": 2.6, "kinetic_energy_and_motion": "Ca 79%"}, {"frequency_cm-1": 250, "symmetry": "Ag", "allowed_in": "Raman", "gruneisen_parameter": 1.77, "slope_cm-1_per_GPa": 3.4, "kinetic_energy_and_motion": "Ca 95%"}, {"frequency_cm-1": 254, "symmetry": "B1u", "allowed_in": "infrared", "gruneisen_parameter": 1.69, "slope_cm-1_per_GPa": 3.3, "kinetic_energy_and_motion": "Ca 100%"}, {"frequency_cm-1": 256, "symmetry": "Au", "allowed_in": "neither Raman nor infrared", "gruneisen_parameter": 1.03, "slope_cm-1_per_GPa": 2.0, "kinetic_energy_and_motion": "Ca 75%, N 24%"}, {"frequency_cm-1": 257, "symmetry": "B2u", "allowed_in": "infrared", "gruneisen_parameter": 1.56, "slope_cm-1_per_GPa": 3.1, "kinetic_energy_and_motion": "Ca 87%"}, {"frequency_cm-1": 264, "symmetry": "Ag", "allowed_in": "Raman", "gruneisen_parameter": 1.28, "slope_cm-1_per_GPa": 2.6, "kinetic_energy_and_motion": "Ca 84%"}, {"frequency_cm-1": 269, "symmetry": "B1g", "allowed_in": "Raman", "gruneisen_parameter": 2.38, "slope_cm-1_per_GPa": 5.0, "kinetic_energy_and_motion": "N 58%, Ca 42%"}, {"frequency_cm-1": 270, "symmetry": "B3u", "allowed_in": "infrared", "gruneisen_parameter": 2.33, "slope_cm-1_per_GPa": 4.8, "kinetic_energy_and_motion": "Ca 58%, N 36%"}, {"frequency_cm-1": 270, "symmetry": "B2u", "allowed_in": "infrared", "gruneisen_parameter": 1.51, "slope_cm-1_per_GPa": 3.2, "kinetic_energy_and_motion": "Ca 87%"}, {"frequency_cm-1": 297, "symmetry": "Ag", "allowed_in": "Raman", "gruneisen_parameter": 1.38, "slope_cm-1_per_GPa": 3.2, "kinetic_energy_and_motion": "Ca 87%"}, {"frequency_cm-1": 314, "symmetry": "B1u", "allowed_in": "infrared", "gruneisen_parameter": 1.99, "slope_cm-1_per_GPa": 4.8, "kinetic_energy_and_motion": "Ca 52%, N 29%, P 19%"}, {"frequency_cm-1": 320, "symmetry": "B3g", "allowed_in": "Raman", "gruneisen_parameter": 1.73, "slope_cm-1_per_GPa": 4.3, "kinetic_energy_and_motion": "Ca 55%, P 23%, N 22%"}, {"frequency_cm-1": 328, "symmetry": "B1u", "allowed_in": "infrared", "gruneisen_parameter": 2.25, "slope_cm-1_per_GPa": 5.7, "kinetic_energy_and_motion": "N 60%, Ca 22%, P 18%"}, {"frequency_cm-1": 340, "symmetry": "Au", "allowed_in": "neither Raman nor infrared", "gruneisen_parameter": 0.91, "slope_cm-1_per_GPa": 2.4, "kinetic_energy_and_motion": "N 90%"}, {"frequency_cm-1": 354, "symmetry": "B1g", "allowed_in": "Raman", "gruneisen_parameter": 0.69, "slope_cm-1_per_GPa": 1.9, "kinetic_energy_and_motion": "N 99%"}, {"frequency_cm-1": 360, "symmetry": "B3g", "allowed_in": "Raman", "gruneisen_parameter": 1.3, "slope_cm-1_per_GPa": 3.6, "kinetic_energy_and_motion": "N 53%, P 29%, Ca 18%"}, {"frequency_cm-1": 364, "symmetry": "B2u", "allowed_in": "infrared", "gruneisen_parameter": 1.89, "slope_cm-1_per_GPa": 5.3, "kinetic_energy_and_motion": "N 76%, Ca 19%"}, {"frequency_cm-1": 371, "symmetry": "B3u", "allowed_in": "infrared", "gruneisen_parameter": 0.64, "slope_cm-1_per_GPa": 1.8, "kinetic_energy_and_motion": "N 99%"}, {"frequency_cm-1": 377, "symmetry": "Ag", "allowed_in": "Raman", "gruneisen_parameter": 1.93, "slope_cm-1_per_GPa": 5.6, "kinetic_energy_and_motion": "N 78%, Ca 16%"}, {"frequency_cm-1": 382, "symmetry": "B2g", "allowed_in": "Raman", "gruneisen_parameter": 0.92, "slope_cm-1_per_GPa": 2.7, "kinetic_energy_and_motion": "N 87%"}, {"frequency_cm-1": 449, "symmetry": "Ag", "allowed_in": "Raman", "gruneisen_parameter": 1.41, "slope_cm-1_per_GPa": 4.9, "kinetic_energy_and_motion": "N 73%, P 25%"}, {"frequency_cm-1": 449, "symmetry": "B3g", "allowed_in": "Raman", "gruneisen_parameter": 1.38, "slope_cm-1_per_GPa": 4.8, "kinetic_energy_and_motion": "N 85%"}, {"frequency_cm-1": 465, "symmetry": "B1u", "allowed_in": "infrared", "gruneisen_parameter": 1.13, "slope_cm-1_per_GPa": 4.1, "kinetic_energy_and_motion": "N 83%, P 15%"}, {"frequency_cm-1": 470, "symmetry": "B2u", "allowed_in": "infrared", "gruneisen_parameter": 1.22, "slope_cm-1_per_GPa": 4.5, "kinetic_energy_and_motion": "N 53%, P 38%"}, {"frequency_cm-1": 491, "symmetry": "B3u", "allowed_in": "infrared", "gruneisen_parameter": 0.49, "slope_cm-1_per_GPa": 1.9, "kinetic_energy_and_motion": "N 54%, P 46%"}, {"frequency_cm-1": 496, "symmetry": "B2g", "allowed_in": "Raman", "gruneisen_parameter": 0.52, "slope_cm-1_per_GPa": 2.0, "kinetic_energy_and_motion": "N 99%"}, {"frequency_cm-1": 497, "symmetry": "Au", "allowed_in": "neither Raman nor infrared", "gruneisen_parameter": 0.48, "slope_cm-1_per_GPa": 1.8, "kinetic_energy_and_motion": "N 99%"}, {"frequency_cm-1": 509, "symmetry": "B1g", "allowed_in": "Raman", "gruneisen_parameter": 0.52, "slope_cm-1_per_GPa": 2.1, "kinetic_energy_and_motion": "N 61%, P 39%"}, {"frequency_cm-1": 529, "symmetry": "B3g", "allowed_in": "Raman", "gruneisen_parameter": 0.95, "slope_cm-1_per_GPa": 3.9, "kinetic_energy_and_motion": "N 77%, P 23%"}, {"frequency_cm-1": 547, "symmetry": "B1u", "allowed_in": "infrared", "gruneisen_parameter": 0.95, "slope_cm-1_per_GPa": 4.0, "kinetic_energy_and_motion": "N 78%, P 21%"}, {"frequency_cm-1": 555, "symmetry": "B1u", "allowed_in": "infrared", "gruneisen_parameter": 0.68, "slope_cm-1_per_GPa": 2.9, "kinetic_energy_and_motion": "N 66%, P 34%"}, {"frequency_cm-1": 597, "symmetry": "B2u", "allowed_in": "infrared", "gruneisen_parameter": 0.58, "slope_cm-1_per_GPa": 2.7, "kinetic_energy_and_motion": "N 79%, P 19%"}, {"frequency_cm-1": 606, "symmetry": "Ag", "allowed_in": "Raman", "gruneisen_parameter": 0.55, "slope_cm-1_per_GPa": 2.6, "kinetic_energy_and_motion": "N 75%, P 23%"}, {"frequency_cm-1": 629, "symmetry": "B3g", "allowed_in": "Raman", "gruneisen_parameter": 0.88, "slope_cm-1_per_GPa": 4.3, "kinetic_energy_and_motion": "N 86%"}, {"frequency_cm-1": 632, "symmetry": "Ag", "allowed_in": "Raman", "gruneisen_parameter": 0.75, "slope_cm-1_per_GPa": 3.7, "kinetic_energy_and_motion": "N 57%, P 41%"}, {"frequency_cm-1": 642, "symmetry": "B2u", "allowed_in": "infrared", "gruneisen_parameter": 0.76, "slope_cm-1_per_GPa": 3.8, "kinetic_energy_and_motion": "N 63%, P 37%"}, {"frequency_cm-1": 678, "symmetry": "Au", "allowed_in": "neither Raman nor infrared", "gruneisen_parameter": 0.59, "slope_cm-1_per_GPa": 3.1, "kinetic_energy_and_motion": "P 83%, N 16%"}, {"frequency_cm-1": 681, "symmetry": "B2g", "allowed_in": "Raman", "gruneisen_parameter": 0.58, "slope_cm-1_per_GPa": 3.0, "kinetic_energy_and_motion": "P 80%, N 19%"}, {"frequency_cm-1": 855, "symmetry": "B1u", "allowed_in": "infrared", "gruneisen_parameter": 0.89, "slope_cm-1_per_GPa": 5.9, "kinetic_energy_and_motion": "N 83%, P 17%; stretches P–N"}, {"frequency_cm-1": 890, "symmetry": "B1g", "allowed_in": "Raman", "gruneisen_parameter": 1.05, "slope_cm-1_per_GPa": 7.2, "kinetic_energy_and_motion": "N 87%; stretches P–N"}, {"frequency_cm-1": 890, "symmetry": "B3u", "allowed_in": "infrared", "gruneisen_parameter": 1.05, "slope_cm-1_per_GPa": 7.2, "kinetic_energy_and_motion": "N 88%; stretches P–N"}, {"frequency_cm-1": 898, "symmetry": "B3g", "allowed_in": "Raman", "gruneisen_parameter": 0.79, "slope_cm-1_per_GPa": 5.5, "kinetic_energy_and_motion": "N 78%, P 21%; stretches P–N"}, {"frequency_cm-1": 920, "symmetry": "B2u", "allowed_in": "infrared", "gruneisen_parameter": 0.78, "slope_cm-1_per_GPa": 5.5, "kinetic_energy_and_motion": "N 70%, P 30%; stretches P–N"}, {"frequency_cm-1": 922, "symmetry": "Ag", "allowed_in": "Raman", "gruneisen_parameter": 0.77, "slope_cm-1_per_GPa": 5.5, "kinetic_energy_and_motion": "N 67%, P 33%; stretches P–N"}, {"frequency_cm-1": 931, "symmetry": "B1u", "allowed_in": "infrared", "gruneisen_parameter": 0.73, "slope_cm-1_per_GPa": 5.3, "kinetic_energy_and_motion": "N 61%, P 39%; stretches P–N"}, {"frequency_cm-1": 943, "symmetry": "B3g", "allowed_in": "Raman", "gruneisen_parameter": 0.68, "slope_cm-1_per_GPa": 5.0, "kinetic_energy_and_motion": "N 66%, P 34%; stretches P–N"}, {"frequency_cm-1": 945, "symmetry": "Ag", "allowed_in": "Raman", "gruneisen_parameter": 0.65, "slope_cm-1_per_GPa": 4.8, "kinetic_energy_and_motion": "N 71%, P 29%; stretches P–N"}, {"frequency_cm-1": 983, "symmetry": "B2u", "allowed_in": "infrared", "gruneisen_parameter": 0.68, "slope_cm-1_per_GPa": 5.2, "kinetic_energy_and_motion": "N 68%, P 31%; stretches P–N"}, {"frequency_cm-1": 1077, "symmetry": "B1u", "allowed_in": "infrared", "gruneisen_parameter": 0.86, "slope_cm-1_per_GPa": 7.2, "kinetic_energy_and_motion": "N 95%; stretches P–N"}, {"frequency_cm-1": 1106, "symmetry": "B3g", "allowed_in": "Raman", "gruneisen_parameter": 0.86, "slope_cm-1_per_GPa": 7.3, "kinetic_energy_and_motion": "N 89%; stretches P–N"}], "bulk_modulus_GPa": 129, "percent_change_of_axes_for_1_percent_of_volume": {"a": 0.31, "b": 0.41, "c": 0.28}}, "structure": {"cell": {"a": 5.188, "b": 10.301, "c": 11.251}, "sites": [["Ca", "8f", 0, 0.0524, 0.1424], ["Ca", "8f", 0, 0.1377, 0.5741], ["P", "8f", 0, 0.2445, 0.3349], ["N", "8e", 0.25, 0.2887, 0.25], ["N", "8f", 0, 0.0888, 0.3597], ["N", "8f", 0, 0.1603, 0.9496]], "relaxed_in": "r²SCAN", "starting_structure": "a calculated one from the Materials Project"}, "ground_state": {"method": "r²SCAN", "program": "dft", "energy_above_hull_meV_per_atom": 0, "magnetic_order": "none"}, "notes_on_the_results": {"notes": ["A separate calculation of its harmonic spectrum, by frozen waves, found no imaginary mode at its own wavevectors."]}, "run_times": {"this_property": ["r²SCAN relaxation in a fixed cell, 6 runs (24 atoms, 144 k-points): from 13 s (2 steps) to 20 s (4 steps) on 16 vCPUs (AMD EPYC), summing to 1.7 min.", "r²SCAN DFPT Γ-point phonons with their ground state, 3 runs (24 atoms, 30 k-points): 30 to 33 s each on 16 vCPUs (AMD EPYC), summing to 94 s.", "Together these used 52 vCPU-minutes."]}}